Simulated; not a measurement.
{"formula": "Sr2MgTcO6", "space_group": "Fm-3m", "property": "a calculation that gave no result", "of": {"calculation": "magnetocrystalline anisotropy", "settings": {"functional": "r2SCAN", "self-consistent": false}}, "method": {"name": "magnetocrystalline anisotropy, for the crystal as relaxed in r²SCAN", "program": "dft"}, "notes": ["The remaining notes are on the crystal's structure and ground state.", "Without a U, r²SCAN can turn an insulating oxide or halide with moments into a metal.", "r²SCAN can give a metal moments that are too large, or that the real one lacks, and can choose the wrong order."], "caution": "The crystal's structure or ground state is in some doubt; see the notes after the results.", "structure": {"cell": {"a": 7.863}, "sites": [["Sr", "8c", 0.25, 0.25, 0.25], ["Mg", "4a", 0, 0, 0], ["Tc", "4b", 0.5, 0.5, 0.5], ["O", "24e", 0.258, 0, 0]], "relaxed_in": "r²SCAN", "starting_structure": "a calculated one from the Open Quantum Materials Database"}, "ground_state": {"method": "r²SCAN", "program": "dft", "energy_above_hull_meV_per_atom": 0, "magnetic_order": "ferromagnetic"}, "notes_on_the_results": {"notes": ["No orbital moments are given, since the spins' response to spin–orbit coupling could not be solved. By its cubic symmetry the crystal has no anisotropy of second order.", "The remaining notes are on the crystal's structure and ground state.", "The Tc ions lie on a symmetry axis and, by a rough count from the net moment, may have their d level partly filled. Uniform strains that split it led to no clearly lower state, but no run started from a Jahn–Teller distortion that alternates from ion to ion. So r²SCAN could have missed a gap that needs such a distortion, or an order of the orbitals or charges."]}, "run_times": {"this_calculation": ["r²SCAN single point with force-theorem magnetic anisotropy, stopped by an error (10 atoms, 7×7×7 k-mesh, spin-polarised): 12 s on 16 vCPUs (Intel Xeon)."]}}